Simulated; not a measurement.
{"formula": "Tl3PmSm2S6", "space_group": "C2/m", "property": "effective masses", "method": {"name": "r²SCAN+rVV10 without spin–orbit coupling or phonons, as the bare bands' conductivity masses, averaged over each edge's carriers at 300 K", "program": "Our DFT code and BoltzTraP2 26.3.1", "known_error": "We have no test with 4f electrons in the core, and in our tests against HSE06 with spin–orbit coupling, r²SCAN's mean masses were 8% off for the electrons of 12 semiconductors and 13% off for the holes of nine, which were mostly too light."}, "notes": ["A carrier's mass is the harmonic mean over directions.", "The distance to the next band is the least at one k-point, among the states within 0.1 eV of the edge.", "Real 4f levels, which are left out, can lie within the gap, and then take the place of a band edge.", "Coordinates of k are in the reciprocal axes of the conventional cell.", "The remaining notes are on the crystal's structure and ground state.", "Pm and Sm are calculated as trivalent, with their 4f electrons held in the core, so those moments and levels are left out. Their PAW files are pslibrary's, regenerated with an added f projector that was set by agreement with VASP.", "Sm's empty 4f level may really lie below the conduction band, and narrow the gap.", "The gap in r²SCAN+rVV10 is typically 20 to 30% too narrow, by our tests.", "The ground state's values with spin–orbit coupling are our DFT code's without it, plus the changes that VASP finds in r²SCAN, since our DFT code can't add it with our PAW files that hold 4f electrons in the core."], "structure": {"cell": {"a": 7.087, "b": 12.275, "c": 7.806, "beta": 107.61}, "sites": [["Tl", "2a", 0, 0, 0], ["Tl", "4g", 0, 0.3336, 0], ["Pm", "2d", 0, 0.5, 0.5], ["Sm", "4h", 0, 0.1668, 0.5], ["S", "4i", 0.2332, 0, 0.7047], ["S", "8j", 0.2361, 0.3325, 0.7052]], "relaxed_in": "r²SCAN+rVV10", "starting_structure": "a calculated one from the Alexandria database"}, "values": {"electron_mass_mₑ": 0.87, "electron_masses_by_direction_mₑ": {"along b": 0.59, "along a": 0.6, "normal to the ab plane": 8.4}, "electron_density_of_states_mass_mₑ": 3.2, "effective_density_of_conduction_states_at_300_K_per_cm3": 1.4e+20, "conduction_bottom_at": "zone-boundary point k = (0, 1, 0)", "distance_to_the_next_conduction_band_eV": 0.19, "hole_mass_mₑ": 0.36, "hole_masses_by_direction_mₑ": {"normal to the ab plane": 0.22, "along b": 0.52, "along a": 0.52}, "hole_density_of_states_mass_mₑ": 0.38, "effective_density_of_valence_states_at_300_K_per_cm3": 5.8e+18, "valence_top_at": "zone-boundary point k = (0, 0, 0.5)", "distance_to_the_next_valence_band_eV": 1.07}, "ground_state": {"method": "r²SCAN+rVV10", "program": "our DFT code", "energy_above_hull_meV_per_atom": 0, "magnetic_order_without_4f_moments": "none"}, "run_times": {"this_property": ["Our DFT code, r²SCAN+rVV10 single point with band energies, 6 runs (12 atoms, 30 k-points): from 9 s (bands at 55 k-points) to 20 s (bands at 291 k-points) on 16 vCPUs, summing to 83 s.", "BoltzTraP2, band interpolation and Boltzmann transport (12 atoms, 4 bands, 717 irreducible k-points): 24 s on 4 vCPUs (AMD EPYC).", "Together these used 24 vCPU-minutes."]}}